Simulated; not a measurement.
{"formula": "Na7H5O", "space_group": "Cmcm", "property": "orbital make-up of the electronic states", "method": {"name": "r²SCAN, with Löwdin's projections of the states", "program": "our DFT code", "known_error": "In our tests on 61 crystals, our DFT code and VASP agreed within 0.05 eV on a centre and 1 point on a share nine times in ten, but another choice of orbitals often changes a share by 10 to 60% of itself, and typically moves a centre by 0.1 eV, or by 0.3 for an early metal's d and 0.7 for a metal's p."}, "notes": ["Our DFT code projects the states on free atoms' orbitals, made orthogonal by Löwdin's method, and our own script averages over energy, so counts and shares are approximate.", "A shell's centre is the mean energy of the middle 80% of its filled states, over all its element's atoms, and its marks are the means around their 10% and 90% points. Its count includes its share of the bonds, so a formally empty shell has one too.", "What a shell has below the lowest energy that is counted, as in the 2s bands of N, O and F, is left out, so its count can be short.", "Energies are from the valence-band top, and states are counted down to −12 eV. A shell may have gaps between its marks, so its centre is a mean and needn't be a level. Weight in a distant band can pull a mark far out, and the centre too.", "The shares of the highest filled and the lowest empty state are means over any states that are degenerate with them. Those within 0.3 eV can differ, since a flatter band nearby can outweigh that state.", "The remaining notes are on the crystal's structure and ground state.", "The gap in r²SCAN is typically 20 to 30% too narrow, by our tests."], "caution": "Some of these results are doubtful; see the notes after them.", "values": {"filled_shells": {"O 2p": {"electrons_per_atom": 5.4, "centre_eV": -0.73, "lower_mark_eV": -1.3, "upper_mark_eV": -0.3}, "H 1s": {"electrons_per_atom": 1.6, "centre_eV": -2.14, "lower_mark_eV": -3.4, "upper_mark_eV": -1.3}}, "shares_within_0.3_eV_of_the_valence_band_top_percent": {"O 2p": 97, "the rest": 3}, "shares_within_0.3_eV_of_the_conduction_band_bottom_percent": {"H 1s": 5, "O 2p": 2, "the rest": 93}, "shares_of_the_highest_filled_state_percent": {"O 2p": 98, "the rest": 2}, "shares_of_the_lowest_empty_state_percent": {"H 1s": 3, "O 2p": 1, "the rest": 96}}, "structure": {"cell": {"a": 3.346, "b": 11.198, "c": 19.392}, "sites": [["Na", "4c", 0, 0.4311, 0.25], ["Na", "8f", 0, 0.0923, 0.6144], ["Na", "8f", 0, 0.198, 0.1828], ["Na", "8f", 0, 0.3654, 0.5367], ["O", "4c", 0, 0.7961, 0.25], ["H", "4a", 0, 0, 0], ["H", "8f", 0, 0.2746, 0.0737], ["H", "8f", 0, 0.4577, 0.6493]], "relaxed_in": "r²SCAN", "starting_structure": "a calculated one from the Alexandria database"}, "ground_state": {"method": "r²SCAN", "program": "our DFT code", "energy_above_hull_meV_per_atom": 35, "magnetic_order": "none"}, "notes_on_the_results": {"notes": ["The rest of the states lies in shells that aren't named, such as most elements' outer s, or in no orbital, as between the atoms. At the conduction-band bottom it is so large that the named shells are a poor description. Most metals' empty p shells aren't projected on, so their neighbours' counts and shares take in part of that weight."]}, "run_times": {"this_property": ["Our DFT code, r²SCAN single point with density of states (26 atoms, 192 k-points, 867-point k-mesh for the density of states): 71 s on 16 vCPUs (Intel Xeon)."]}}